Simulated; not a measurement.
{"formula": "MoNi6Rh", "space_group": "Fmmm", "property": "electric field gradients and quadrupole couplings", "method": {"name": "r²SCAN", "program": "our DFT code", "known_error": "In our tests on 74 crystals, none a known magnet or with a U, 83 quadrupole couplings lay typically 10% from the measured ones, but small ones can be far off, and in four salts with nearly degenerate d orbitals Fe's Mössbauer splittings were mostly 1.6 to 3 times too large."}, "notes": ["The gradients are for atoms at rest. Vzz is the tensor's principal value of largest size. A coupling is the size of eQVzz/h, for the isotope's tabulated quadrupole moment Q (Stone, IAEA, INDC(NDS)-0833, 2021). A site's number counts its element's sites in the structure's order.", "The gradients are those of the magnetic state, whose order, uneven filling of the orbitals or slight distortion can give a site a gradient or an asymmetry that the structure's symmetry forbids. Where it makes a site's atoms differ, the largest is given. An NQR line leaves out the hyperfine field of that order, which would split it."], "caution": "Some of these results are doubtful; see the notes after them.", "values": {"sites": {"Mo": {"Vzz_1e21_V_per_m2": -2.73, "asymmetry": 0.75, "Vzz_axis": "along c (towards a neighbouring Ni)", "isotope": "95Mo", "quadrupole_coupling_size_MHz": 1.45, "highest_NQR_line_MHz": 0.4}, "Ni1": {"Vzz_1e21_V_per_m2": 2.09, "asymmetry": 0.41, "isotope": "61Ni", "quadrupole_coupling_size_MHz": 8.19, "highest_NQR_line_MHz": 4.21}, "Ni2": {"Vzz_1e21_V_per_m2": -1.58, "asymmetry": 0.65, "isotope": "61Ni", "quadrupole_coupling_size_MHz": 6.19, "highest_NQR_line_MHz": 3.31}, "Rh": {"Vzz_1e21_V_per_m2": 7.92, "asymmetry": 0.36}}}, "structure": {"cell": {"a": 5.109, "b": 7.113, "c": 10.092}, "sites": [["Mo", "4a", 0, 0, 0], ["Ni", "8i", 0, 0, 0.2484], ["Ni", "16j", 0.25, 0.25, 0.1289], ["Rh", "4b", 0, 0, 0.5]], "relaxed_in": "r²SCAN", "starting_structure": "a calculated one from the Alexandria database"}, "ground_state": {"method": "r²SCAN", "program": "our DFT code", "energy_above_hull_meV_per_atom": 88, "magnetic_order": "antiferromagnetic", "kind_of_order_is_decided_in_this_method": false}, "notes_on_the_results": {"notes": ["By Löwdin's projections, Mo's d orbitals hold 5.34 electrons, and dxy + dx²−y² − (dxz + dyz)/2 − dz² is −0.11, with z along the axis of Vzz. These counts move charge from anions to cations, so they compare only between sites with like neighbours, and to about 0.03 electron. A positive imbalance makes Vzz more positive, but uneven p orbitals, which aren't counted, often outweigh it.", "The gradient at Ni1 and Ni2 is less sure than the known error says. In our repeats of gradients over 0.3 × 10²¹ V/m² that passed our other checks, our DFT code's and VASP's sizes differed by over a quarter at 17 of 48 sites of Ni and 12 of 44 of Ir, against 4% of all others.", "At Ni1, Ni2 and Rh, a coarser mesh of k-points may change the gradient by up to a quarter, or by 0.04 × 10²¹ V/m² where it is small.", "The remaining notes are on the crystal's structure and ground state.", "The magnetic order is undecided, since the lowest states are too close to rank with confidence. Only some starts reach its moments, and DFT often gives such a metal moments that the real one lacks, so this one's may not be real."]}, "run_times": {"this_property": ["Our DFT code, r²SCAN single point with electric field gradients, 2 runs (16 atoms, spin-polarised): 50 s (490 k-points) and 89 s (1,134 k-points) on 16 vCPUs (AMD EPYC).", "Our DFT code, r²SCAN single point (16 atoms, 512 k-points, spin-polarised): 57 s on 16 vCPUs (AMD EPYC).", "Together these used 52 vCPU-minutes."]}}